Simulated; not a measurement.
{"formula": "RbV5S8", "space_group": "Cm", "property": "effective masses", "method": {"name": "r²SCAN without spin–orbit coupling or phonons, as the bare bands' conductivity masses, averaged over each edge's carriers at 300 K", "program": "The DFT code and BoltzTraP2 26.3.1", "known_error": "We have no test on magnets, whose masses depend strongly on the functional."}, "notes": ["A carrier's mass is the harmonic mean over directions.", "The distance to the next band is the least at one k-point, among the states within 0.1 eV of the edge.", "A density-of-states mass is that of one band with both spins which would hold as many carriers.", "The moments are held in their order, which a real crystal may have lost at 300 K. Another order, even of nearly the same energy, can halve or double a heavy mass.", "Coordinates of k are in the reciprocal axes of the conventional cell.", "The remaining notes are on the crystal's structure and ground state.", "r²SCAN can choose the wrong magnetic order, or give one to a crystal that really has none."], "caution": "Some of these results are doubtful; see the notes after them.", "values": {"electron_mass_mₑ": 2.1, "electron_masses_by_direction_mₑ": {"normal to the ab plane": 1.1, "along a": 2.9, "along b": 8.8}, "electron_density_of_states_mass_mₑ": 2.1, "effective_density_of_conduction_states_at_300_K_per_cm3": 7.8e+19, "conduction_bottom_at": "zone-boundary point k = (1, 0, 0)", "distance_to_the_next_conduction_band_of_its_spin_eV": 0.1, "distance_to_the_conduction_bottom_of_the_other_spin_eV": 0.23, "hole_mass_mₑ": 1.7, "hole_masses_by_direction_mₑ": {"along b": 1.2, "at 9° from [10−1]": 1.4, "at 30° from [101]": 4.2}, "hole_density_of_states_mass_mₑ": 1.2, "effective_density_of_valence_states_at_300_K_per_cm3": 3.2e+19, "valence_top_at": "zone-boundary point k = (1, 0, −0.5)", "distance_to_the_next_valence_band_of_its_spin_eV": 0.34, "distance_to_the_valence_top_of_the_other_spin_eV": 0.13}, "structure": {"cell": {"a": 17.731, "b": 3.512, "c": 8.651, "beta": 105.04}, "sites": [["Rb", "2a", 0, 0, 0], ["V", "2a", 0.1527, 0, 0.4888], ["V", "2a", 0.214, 0, 0.856], ["V", "2a", 0.508, 0, 0.498], ["V", "2a", 0.7913, 0, 0.1542], ["V", "2a", 0.8438, 0, 0.5225], ["S", "2a", 0.0764, 0, 0.6681], ["S", "2a", 0.2606, 0, 0.3424], ["S", "2a", 0.3387, 0, 0.0165], ["S", "2a", 0.4163, 0, 0.6743], ["S", "2a", 0.5883, 0, 0.3219], ["S", "2a", 0.666, 0, 0.9922], ["S", "2a", 0.7388, 0, 0.6644], ["S", "2a", 0.9263, 0, 0.3445]], "relaxed_in": "r²SCAN", "starting_structure": "a calculated one from the Materials Project"}, "ground_state": {"method": "r²SCAN", "program": "dft", "energy_above_hull_meV_per_atom": 0, "magnetic_order": "ferrimagnetic", "kind_of_order_is_decided_in_this_method": false}, "notes_on_the_results": {"notes": ["The gap of these bands, 0.22 eV, is well under HSE06's, 1.38, but HSE06 can overstate the gaps of such compounds, so either may be the nearer.", "The real crystal may be a metal, without these band edges.", "The remaining notes are on the crystal's structure and ground state.", "The crystal's relaxation began in space group C2/m with 14 atoms in the primitive cell, and didn't keep that symmetry.", "The magnetic order is undecided, since the order that was lowest in rougher runs has no final run on this structure.", "The pattern of the opposed spins is in doubt, since the order that was lowest in rougher runs seems to lack a change of structure by which the ground state gained.", "Against the structure on which the magnetic orders were first compared, the lowest one's relaxation shifts atoms by up to 0.13 Å.", "Calculated moments can open a gap as narrow as this crystal's in one that is really a metal, as r²SCAN's do in TaSe₂, though a real gap may also be wider."]}, "run_times": {"this_property": ["r²SCAN single point with band energies, 5 runs (14 atoms, 192 k-points, spin-polarised): from 28 s (bands at 60 k-points) to 62 s (bands at 320 k-points) on 16 vCPUs (AMD EPYC), summing to 4.3 min.", "BoltzTraP2, band interpolation and Boltzmann transport (14 atoms, 10 bands, 541 irreducible k-points): 7 s on 4 vCPUs (AMD EPYC).", "Together these used 69 vCPU-minutes."]}}